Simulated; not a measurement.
{"subject": "Diffusion of Ag in place of Rh, with one Rh vacancy, along the Σ5 (310)[001] symmetric tilt boundary of RhAl (CsCl type)", "series": ["Vacancies, alone or with a guest, diffusing along the Σ5 (310)[001] symmetric tilt boundary of RhAl (CsCl type), in which the moving element changes", "Diffusion of Ag in place of Rh, with one Rh vacancy, along grain boundaries of RhAl (CsCl type), in which the boundary changes"], "method": "Plane-wave PAW r²SCAN, at a cutoff of 450 eV, with no spin–orbit coupling, zero-point energy, tunnelling or entropy. The periodic cell has 156 sites and one defect, 8.9 Å from its images. Its size is fixed, as are the atoms at its second boundary, 12.7 Å away. The perfect crystal's cell has 128 sites, and meshes that are about as dense. A learned potential proposed the defect's forms and the hops between them, some of several atoms at once, within about 4.5 Å of the boundary. An optimiser of ours then relaxed on r²SCAN's forces the forms that might be lowest, and the forms and saddles of the lowest routes, aiming at 0.03 eV/Å, on 5 k-points and with a Gaussian smearing of 0.25 eV. Those runs had no spin. It passed by those of the host's hops that the potential, corrected by the case's DFT results, put about 0.3 eV or more under their route's top. For some lesser hop it found only a path that stays under the route's top, and no saddle. Hops in which atoms pass from site to site in a ring round the cell, or that take an antisite about half its width from the rest of the defect, were left out. Each relaxed hop was traced from end to end, in steps that move no atom by more than about 1 Å, so a short one may have no points but its ends and its top. No frequencies were calculated. Each energy is a single point on 27 k-points, with a search for lower electronic states, extrapolated from a smearing of 0.15 eV. There the program solves a few k-points and interpolates to the rest, and the search's trials take a coarser mesh. The other methods are such single points on r²SCAN's deciding structures, on 27 k-points, scaled to their own volume of RhAl: PBEsol (360 eV, lengths × 0.9977) and RPBE (360 eV, lengths × 1.0142). Lengths, charges and moments are r²SCAN's. A route is a chain of hops that carries Ag on without end, at least partly along the named direction, and its migration barrier is its highest point over that defect's lowest form. A guest and its vacancy or extra atom travel together, within about half the cell's width, so routes on which they part are left out. Of the host's atoms only Rh was sent from site to site, so forms and routes with antisites weren't sought, though any that turned up count. They could raise or lower the barrier. Each migration barrier counts from the lowest state in its own cell, so where the boundary binds the mover it can have a higher one than the crystal and still carry more.", "known_errors": "In random cases without a gap, a second search, twice as hard and on another potential, changed the easiest direction's value by 0.03 eV on average (2% of the mean value), and by over 0.1 eV in 4 of 32, and the other direction's by 0.02 eV on average (1% of the mean value), and by over 0.1 eV in 3 of 32. In tests, mostly of metals' grain boundaries, a new search in a cell of about twice the area changed the easiest direction's value by 0.15 eV on average (8% of the mean value), and by over 0.1 eV in 7 of 12, and the other direction's by 0.13 eV on average (6% of the mean value), and by over 0.1 eV in 3 of 11. One ordered boundary or interface at 0 K isn't a real one, which is more disordered and has many routes. ", "lab_check": "Too few measurements could be compared to pass or fail our migration barriers in conducting compounds. The mean error of r²SCAN was 1.56 eV for 3 loosely measured activation energies of guests in films of TiN (205% of their size, with all of ours too high). Such measurements disagree widely, and a film may have open gaps between its grains.", "clean_boundary": {"method": "r²SCAN", "crystal": "CsCl type", "sigma": 5, "disorientation_deg": 36.87, "energy_J_m2": 1.503, "excess_volume_A": 0.47, "work_of_separation_J_m2": 3.5, "roomiest_hole_radius_A": 2.24, "roomiest_hole_radius_in_the_bulk_A": 1.67, "repeat_in_coincidence_cells": 1, "found_by": "A search of 1,000 trials on interatomic potentials, ranked by the learned PET-MAD, varied the grains' slide, the boundary's number of atoms and its repeat, at the crystal's composition. r²SCAN relaxed the lowest candidates, and this is the lowest of those that ended soundly, or the simplest that ties with it."}, "in_the_perfect_crystal": [{"defect": "Ag in place of Rh, with one Rh vacancy", "searched": {"PET-MAD": {"starts": 20, "forms": 4, "paths": 13}, "r²SCAN": {"forms": 4, "paths": 2}}, "forms": [{"form": "A", "Ag": {"neighbours_A": {"Al": [2.63, 2.63, 2.63, 2.63, 2.64, 2.64, 2.65, 2.65], "Rh": [2.93, 2.95, 2.95, 2.95, 2.95]}, "next_atom_beyond_those_A": 4.2, "Voronoi_volume_A3": 14.1, "from_the_nearest_Rh_site_A": 0.02, "Bader_charge_e": -1.41}, "emptiest_Rh_site_before_it_was_emptied": {"neighbours_A": {"Al": [2.58, 2.58, 2.58, 2.58, 2.58, 2.58, 2.58, 2.58], "Rh": [2.98, 2.98, 2.98, 2.98, 2.98, 2.98]}, "next_atom_beyond_those_A": 4.21, "Voronoi_volume_A3": 13.2}, "nearest_atom_to_that_site_now_A": 2.48, "Ag_to_that_A": 3.0, "over_the_lowest_form_eV": {"r²SCAN": 0.0}}, {"form": "B", "Ag": {"neighbours_A": {"Al": [2.64, 2.64, 2.64, 2.64, 2.66, 2.66, 2.66, 2.66], "Rh": [2.95, 2.95, 2.96, 2.96, 2.99, 2.99]}, "next_atom_beyond_those_A": 4.19, "Voronoi_volume_A3": 14.0, "from_the_nearest_Rh_site_A": 0.03, "Bader_charge_e": -1.05}, "emptiest_Rh_site_before_it_was_emptied": {"neighbours_A": {"Al": [2.58, 2.58, 2.58, 2.58, 2.58, 2.58, 2.58, 2.58], "Rh": [2.98, 2.98, 2.98, 2.98, 2.98, 2.98]}, "next_atom_beyond_those_A": 4.21, "Voronoi_volume_A3": 13.2}, "nearest_atom_to_that_site_now_A": 2.42, "Ag_to_that_A": 4.18, "over_the_lowest_form_eV": {"r²SCAN": 0.02}}, {"form": "C", "Ag": {"neighbours_A": {"Al": [2.63, 2.63, 2.63, 2.65, 2.65, 2.65, 2.68, 2.75], "Rh": [2.94, 2.94, 2.94, 3.0, 3.0, 3.0]}, "next_atom_beyond_those_A": 4.17, "Voronoi_volume_A3": 14.1, "from_the_nearest_Rh_site_A": 0.06, "Bader_charge_e": -1.07}, "emptiest_Rh_site_before_it_was_emptied": {"neighbours_A": {"Al": [2.58, 2.58, 2.58, 2.58, 2.58, 2.58, 2.58, 2.58], "Rh": [2.98, 2.98, 2.98, 2.98, 2.98, 2.98]}, "next_atom_beyond_those_A": 4.21, "Voronoi_volume_A3": 13.2}, "nearest_atom_to_that_site_now_A": 2.35, "Ag_to_that_A": 5.1, "over_the_lowest_form_eV": {"r²SCAN": 0.07}}], "main_hops": [{"hop": 1, "between_forms": ["A", "A"], "atoms_that_move_A": [["Ag", 3.02]], "Ag_at_the_top": {"neighbours_A": {"Al": [2.39, 2.39, 2.39, 2.39]}, "next_atom_beyond_those_A": 3.32, "Voronoi_volume_A3": 17.5, "Bader_charge_e": -0.96}, "top_over_its_two_ends_eV": {"r²SCAN": [2.32, 2.32]}, "top_over_the_lowest_form_eV": {"r²SCAN": 2.32}}, {"hop": 2, "between_forms": ["A", "B"], "atoms_that_move_A": [["Rh", 3.04]], "Rh_at_the_top": {"neighbours_A": {"Al": [2.32, 2.32, 2.33, 2.33]}, "next_atom_beyond_those_A": 3.26, "Voronoi_volume_A3": 16.9, "Bader_charge_e": -1.75}, "top_over_its_two_ends_eV": {"r²SCAN": [3.52, 3.5]}, "top_over_the_lowest_form_eV": {"r²SCAN": 3.52}}], "lowest_route_in_any_direction": {"hops_in_a_repeat": 5, "repeat_A": 2.98, "highest_hop": 2, "migration_barrier_eV": {"r²SCAN": 3.52, "PBEsol": 3.47, "RPBE": 3.08}}}], "at_the_boundary": [{"defect": "Ag in place of Rh, with one Rh vacancy", "searched": {"PET-MAD": {"starts": 91, "forms": 84, "paths": 241}, "r²SCAN": {"forms": 16, "paths": 10, "further_tops_looked_at": 4}}, "forms": [{"form": "A", "Ag": {"height_A": 0.01, "neighbours_A": {"Al": [2.73, 2.73, 2.95, 2.95, 2.96, 2.96], "Rh": [2.87, 3.2, 3.21, 3.21, 3.21]}, "next_atom_beyond_those_A": 3.49, "Voronoi_volume_A3": 19.4, "from_the_nearest_Rh_site_A": 1.3}, "emptiest_Rh_site_before_it_was_emptied": {"height_A": 1.29, "neighbours_A": {"Al": [2.47, 2.47, 2.51, 2.51, 2.69, 2.69], "Rh": [2.59, 2.89, 2.92, 2.98, 2.98]}, "next_atom_beyond_those_A": 3.3, "Voronoi_volume_A3": 14.3}, "nearest_atom_to_that_site_now_A": 1.32, "Ag_to_that_A": 1.32, "over_the_lowest_form_eV": {"r²SCAN": 0.0}}, {"form": "B", "Ag": {"height_A": 1.23, "neighbours_A": {"Rh": [2.57, 2.89, 2.94, 2.94, 2.95, 3.19], "Al": [2.58, 2.59, 2.59, 2.6, 2.82, 2.85]}, "next_atom_beyond_those_A": 3.89, "Voronoi_volume_A3": 15.3, "from_the_nearest_Rh_site_A": 0.11}, "emptiest_Rh_site_before_it_was_emptied": {"height_A": 1.29, "neighbours_A": {"Al": [2.47, 2.47, 2.51, 2.51, 2.69, 2.69], "Rh": [2.59, 2.89, 2.92, 2.98, 2.98]}, "next_atom_beyond_those_A": 3.3, "Voronoi_volume_A3": 14.3}, "nearest_atom_to_that_site_now_A": 2.39, "Ag_to_that_A": 3.92, "over_the_lowest_form_eV": {"r²SCAN": 0.44}}, {"form": "C", "Ag": {"height_A": 1.27, "neighbours_A": {"Al": [2.58, 2.59, 2.59, 2.62, 2.75, 2.81], "Rh": [2.6, 2.87, 2.93, 2.94, 2.96, 3.23]}, "next_atom_beyond_those_A": 3.9, "Voronoi_volume_A3": 15.3, "from_the_nearest_Rh_site_A": 0.09}, "emptiest_Rh_site_before_it_was_emptied": {"height_A": 2.08, "neighbours_A": {"Al": [2.53, 2.53, 2.57, 2.57, 2.61, 2.61, 2.73, 2.73], "Rh": [2.89, 2.98, 2.98, 3.02, 3.04]}, "next_atom_beyond_those_A": 4.15, "Voronoi_volume_A3": 13.9}, "nearest_atom_to_that_site_now_A": 2.45, "Ag_to_that_A": 4.21, "over_the_lowest_form_eV": {"r²SCAN": 0.83}}, {"form": "D", "Ag": {"height_A": 1.97, "neighbours_A": {"Al": [2.63, 2.63, 2.69, 2.7, 2.7, 2.71, 2.76, 2.78], "Rh": [2.83, 2.95, 2.96, 3.08, 3.08]}, "next_atom_beyond_those_A": 4.04, "Voronoi_volume_A3": 15.2, "from_the_nearest_Rh_site_A": 0.1}, "emptiest_Rh_site_before_it_was_emptied": {"height_A": 1.29, "neighbours_A": {"Al": [2.47, 2.47, 2.51, 2.51, 2.69, 2.69], "Rh": [2.59, 2.89, 2.92, 2.98, 2.98]}, "next_atom_beyond_those_A": 3.3, "Voronoi_volume_A3": 14.3}, "nearest_atom_to_that_site_now_A": 2.34, "Ag_to_that_A": 4.13, "over_the_lowest_form_eV": {"r²SCAN": 1.06}}, {"form": "E", "Ag": {"height_A": 1.95, "neighbours_A": {"Al": [2.62, 2.71, 2.72, 2.72, 2.72, 2.75, 2.78, 2.79], "Rh": [2.85, 2.93, 2.99, 3.02, 3.13]}, "next_atom_beyond_those_A": 3.95, "Voronoi_volume_A3": 15.6, "from_the_nearest_Rh_site_A": 0.14}, "emptiest_Rh_site_before_it_was_emptied": {"height_A": 3.06, "neighbours_A": {"Al": [2.5, 2.5, 2.57, 2.57, 2.62, 2.62, 2.64, 2.64], "Rh": [2.92, 2.98, 2.98, 2.98, 3.02, 3.15]}, "next_atom_beyond_those_A": 4.17, "Voronoi_volume_A3": 13.3}, "nearest_atom_to_that_site_now_A": 2.17, "Ag_to_that_A": 4.22, "over_the_lowest_form_eV": {"r²SCAN": 1.15}}, {"form": "F", "Ag": {"height_A": 1.97, "neighbours_A": {"Al": [2.56, 2.62, 2.69, 2.71, 2.72, 2.72, 2.78, 2.8], "Rh": [2.82, 2.96, 3.05, 3.09]}, "next_atom_beyond_those_A": 3.96, "Voronoi_volume_A3": 15.5, "from_the_nearest_Rh_site_A": 0.11}, "emptiest_Rh_site_before_it_was_emptied": {"height_A": 2.08, "neighbours_A": {"Al": [2.53, 2.53, 2.57, 2.57, 2.61, 2.61, 2.73, 2.73], "Rh": [2.89, 2.98, 2.98, 3.02, 3.04]}, "next_atom_beyond_those_A": 4.15, "Voronoi_volume_A3": 13.9}, "nearest_atom_to_that_site_now_A": 2.49, "Ag_to_that_A": 2.97, "over_the_lowest_form_eV": {"r²SCAN": 1.44}}], "main_hops": [{"hop": 1, "between_forms": ["A", "B"], "atoms_that_move_A": [["Rh", 2.91], ["Ag", 1.25]], "Ag_at_the_top": {"height_A": 0.98, "neighbours_A": {"Al": [2.6, 2.68, 2.69, 2.7, 2.77, 2.87], "Rh": [2.67, 2.88, 3.05, 3.06, 3.11, 3.15]}, "next_atom_beyond_those_A": 3.6, "Voronoi_volume_A3": 16.6}, "top_over_its_two_ends_eV": {"r²SCAN": [2.11, 1.67]}, "top_over_the_lowest_form_eV": {"r²SCAN": 2.11}}, {"hop": 2, "between_forms": ["C", "D"], "atoms_that_move_A": [["Ag", 4.18]], "Ag_at_the_top": {"height_A": 1.19, "neighbours_A": {"Al": [2.33, 2.4, 2.71], "Rh": [2.56, 2.69]}, "next_atom_beyond_those_A": 2.97, "Voronoi_volume_A3": 17.9}, "top_over_its_two_ends_eV": {"r²SCAN": [3.89, 3.66]}, "top_over_the_lowest_form_eV": {"r²SCAN": 4.72}}, {"hop": 3, "between_forms": ["E", "F"], "atoms_that_move_A": [["Rh", 3.11]], "Rh_at_the_top": {"height_A": 2.87, "neighbours_A": {"Al": [2.26, 2.27, 2.32, 2.37]}, "next_atom_beyond_those_A": 3.06, "Voronoi_volume_A3": 17.0}, "top_over_its_two_ends_eV": {"r²SCAN": [3.76, 3.46]}, "top_over_the_lowest_form_eV": {"r²SCAN": 4.91}}], "lowest_route_along_[001]": {"hops_in_a_repeat": 5, "repeat_A": {"[001]": 2.98, "[1-30]": 0.0}, "highest_hop": 1, "migration_barrier_eV": {"r²SCAN": 2.11, "PBEsol": 2.1, "RPBE": 1.93}}, "lowest_route_along_[1-30]": {"hops_in_a_repeat": 13, "repeat_A": {"[001]": 2.98, "[1-30]": 9.42}, "highest_hop": 3, "migration_barrier_eV": {"r²SCAN": 4.91, "PBEsol": 4.88, "RPBE": 4.49}}}], "result": {"in the perfect crystal": {"migration_barrier_eV": {"r²SCAN": 3.52, "PBEsol": 3.47, "RPBE": 3.08}}, "along [001]": {"migration_barrier_eV": {"r²SCAN": 2.11, "PBEsol": 2.1, "RPBE": 1.93}}, "along [1-30]": {"migration_barrier_eV": {"r²SCAN": 4.91, "PBEsol": 4.88, "RPBE": 4.49}}, "segregation_energy_eV_negative_if_bound": {"r²SCAN": -1.89, "PBEsol": -1.84, "RPBE": -1.83}, "easiest_top_over_the_lowest_state_in_the_perfect_crystal_eV": {"r²SCAN": 0.22, "PBEsol": 0.26, "RPBE": 0.1}, "easiest_direction_less_the_perfect_crystal_eV": {"r²SCAN": -1.42, "PBEsol": -1.37, "RPBE": -1.15}, "agreement": "The methods agree on the sign. In r²SCAN, PBEsol and RPBE the migration barrier is lower along the boundary. They span 0.27 eV, or 19% of the largest.", "with_the_segregation_energy_counted": {"about": "That difference plus the segregation energy is the change in the activation energy of the flux that this defect carries, while it's dilute and in equilibrium with the perfect crystal. A strongly bound one soon fills its sites, and then gains less. Another defect may carry more.", "easiest_direction_less_the_perfect_crystal_eV": {"r²SCAN": -3.31, "PBEsol": -3.2, "RPBE": -2.98}, "agreement": "The methods agree on the sign. In r²SCAN, PBEsol and RPBE that flux has a lower activation energy along the boundary. They span 0.33 eV, or 10% of the largest."}, "log10_rates": {"about": "The common logarithm of (kT/h) exp(−E/kT), per second, with that migration barrier as E. The prefactor is assumed, and entropies and correlation are left out, so it may be off by a few powers of ten. It's for a defect that is already there.", "at_100_C": {"easiest direction": {"r²SCAN": -15.6, "PBEsol": -15.5, "RPBE": -13.2, "spread": 2.4}, "perfect crystal": {"r²SCAN": -34.7, "PBEsol": -34.0, "RPBE": -28.7, "spread": 6.0}}, "at_400_C": {"easiest direction": {"r²SCAN": -2.7, "PBEsol": -2.6, "RPBE": -1.3, "spread": 1.4}, "perfect crystal": {"r²SCAN": -13.2, "PBEsol": -12.8, "RPBE": -9.9, "spread": 3.3}}}}, "structures": {"of": "Ag in place of Rh, with one Rh vacancy, at the boundary, relaxed in r²SCAN", "cell_A": [[8.9356, 0.0, 0.0], [0.0, 9.419, 0.0], [0.0, 0.0, 25.4271]], "boundary_at_z_A": 12.71, "symbols": "Al Al Al Al Al Al Al Al Al Al Al Al Al Al Al Rh Rh Rh Rh Rh Rh Rh Rh Rh Al Al Al Al Al Al Al Al Al Al Al Al Al Al Al Al Al Al Al Al Al Al Al Al Al Al Al Al Al Al Al Al Al Al Al Al Al Al Al Al Al Al Al Al Al Al Al Al Al Al Al Al Al Al Al Al Al Al Al Al Al Al Al Rh Rh Rh Rh Rh Rh Rh Rh Rh Rh Rh Rh Rh Rh Rh Rh Rh Rh Rh Rh Rh Rh Rh Rh Rh Rh Rh Rh Rh Rh Rh Rh Rh Rh Rh Rh Rh Rh Rh Rh Rh Rh Rh Rh Rh Rh Rh Rh Rh Rh Rh Rh Rh Rh Rh Rh Rh Rh Rh Rh Rh Rh Rh Rh Rh Rh Rh Ag", "lowest_form_A": [[1.49, 8.92, 0.0], [1.49, 6.07, 1.3], [1.49, 3.24, 1.94], [1.49, 3.24, 23.49], [1.49, 6.07, 24.12], [4.47, 8.92, 0.0], [4.47, 6.07, 1.3], [4.47, 3.24, 1.94], [4.47, 3.24, 23.49], [4.47, 6.07, 24.12], [7.45, 8.92, 0.0], [7.45, 6.07, 1.3], [7.45, 3.24, 1.94], [7.45, 3.24, 23.49], [7.45, 6.07, 24.12], [0.0, 4.36, 0.0], [0.0, 1.32, 1.29], [0.0, 1.32, 24.13], [2.98, 4.36, 0.0], [2.98, 1.32, 1.29], [2.98, 1.32, 24.13], [5.96, 4.36, 0.0], [5.96, 1.32, 1.29], [5.96, 1.32, 24.13], [1.49, 0.45, 3.06], [1.49, 7.06, 3.97], [1.49, 4.2, 4.95], [1.49, 1.41, 5.89], [1.49, 8.0, 6.85], [1.49, 5.21, 7.77], [1.48, 2.36, 8.75], [1.44, 8.95, 9.72], [1.47, 6.19, 10.77], [1.51, 3.36, 11.41], [1.58, 0.66, 12.72], [1.51, 3.35, 14.02], [1.47, 6.19, 14.66], [1.44, 8.95, 15.7], [1.48, 2.36, 16.68], [1.49, 5.21, 17.66], [1.49, 8.0, 18.58], [1.49, 1.41, 19.54], [1.49, 4.2, 20.48], [1.49, 7.06, 21.46], [1.49, 0.45, 22.36], [4.47, 0.45, 3.06], [4.47, 7.06, 3.98], [4.47, 4.2, 4.96], [4.47, 1.41, 5.89], [4.47, 8.0, 6.86], [4.47, 5.22, 7.77], [4.47, 2.36, 8.74], [4.47, 8.96, 9.68], [4.47, 6.19, 10.78], [4.47, 3.36, 11.41], [4.47, 0.52, 12.71], [4.47, 3.36, 14.02], [4.47, 6.19, 14.65], [4.47, 8.95, 15.75], [4.47, 2.36, 16.69], [4.47, 5.22, 17.66], [4.47, 8.0, 18.57], [4.47, 1.41, 19.54], [4.47, 4.2, 20.47], [4.47, 7.06, 21.45], [4.47, 0.45, 22.36], [7.44, 0.45, 3.06], [7.45, 7.06, 3.97], [7.45, 4.2, 4.95], [7.44, 1.41, 5.89], [7.45, 8.0, 6.85], [7.45, 5.21, 7.77], [7.45, 2.36, 8.75], [7.49, 8.95, 9.72], [7.47, 6.19, 10.77], [7.42, 3.35, 11.41], [7.36, 0.66, 12.71], [7.43, 3.35, 14.02], [7.47, 6.19, 14.66], [7.5, 8.95, 15.7], [7.46, 2.36, 16.68], [7.45, 5.21, 17.66], [7.45, 8.0, 18.58], [7.45, 1.41, 19.54], [7.45, 4.2, 20.48], [7.45, 7.06, 21.46], [7.45, 0.45, 22.36], [0.0, 7.96, 2.08], [0.0, 5.1, 3.06], [0.0, 2.35, 4.03], [-0.0, 8.94, 4.97], [-0.0, 6.11, 5.86], [-0.0, 3.3, 6.87], [-0.0, 0.47, 7.79], [-0.0, 7.08, 8.73], [-0.0, 4.34, 9.67], [0.0, 1.43, 10.68], [-0.0, 4.99, 12.71], [0.0, 1.43, 14.76], [0.0, 4.34, 15.76], [0.0, 7.08, 16.7], [0.0, 0.47, 17.63], [0.0, 3.3, 18.56], [0.0, 6.11, 19.57], [0.0, 8.94, 20.46], [0.0, 2.35, 21.4], [0.0, 5.1, 22.37], [-0.0, 7.96, 23.34], [2.98, 7.96, 2.08], [2.98, 5.11, 3.06], [2.98, 2.35, 4.03], [2.98, 8.94, 4.97], [2.98, 6.12, 5.87], [2.98, 3.3, 6.86], [2.97, 0.48, 7.78], [2.96, 7.07, 8.71], [2.98, 4.31, 9.65], [2.98, 1.45, 10.64], [2.93, 8.08, 11.43], [2.97, 5.11, 12.72], [2.93, 8.08, 13.99], [2.98, 1.44, 14.79], [2.98, 4.31, 15.78], [2.97, 7.07, 16.72], [2.98, 0.48, 17.65], [2.98, 3.3, 18.57], [2.98, 6.12, 19.56], [2.98, 8.94, 20.46], [2.98, 2.35, 21.4], [2.98, 5.11, 22.36], [2.98, 7.96, 23.35], [5.96, 7.96, 2.08], [5.96, 5.11, 3.06], [5.96, 2.35, 4.03], [5.96, 8.94, 4.97], [5.96, 6.12, 5.87], [5.96, 3.3, 6.86], [5.96, 0.48, 7.78], [5.97, 7.07, 8.71], [5.95, 4.31, 9.65], [5.96, 1.45, 10.64], [6.0, 8.08, 11.43], [5.97, 5.11, 12.72], [6.01, 8.08, 13.99], [5.96, 1.44, 14.79], [5.96, 4.31, 15.78], [5.97, 7.07, 16.72], [5.96, 0.48, 17.65], [5.96, 3.3, 18.57], [5.96, 6.12, 19.56], [5.96, 8.94, 20.46], [5.96, 2.35, 21.4], [5.96, 5.11, 22.36], [5.96, 7.96, 23.35], [-0.0, 7.86, 12.72]], "top_of_the_easiest_route_A": [[1.49, 8.92, 0.0], [1.49, 6.07, 1.3], [1.49, 3.24, 1.94], [1.49, 3.24, 23.49], [1.49, 6.07, 24.12], [4.47, 8.92, 0.0], [4.47, 6.07, 1.3], [4.47, 3.24, 1.94], [4.47, 3.24, 23.49], [4.47, 6.07, 24.12], [7.45, 8.92, 0.0], [7.45, 6.07, 1.3], [7.45, 3.24, 1.94], [7.45, 3.24, 23.49], [7.45, 6.07, 24.12], [0.0, 4.36, 0.0], [0.0, 1.32, 1.29], [0.0, 1.32, 24.13], [2.98, 4.36, 0.0], [2.98, 1.32, 1.29], [2.98, 1.32, 24.13], [5.96, 4.36, 0.0], [5.96, 1.32, 1.29], [5.96, 1.32, 24.13], [1.48, 0.45, 3.06], [1.48, 7.06, 3.97], [1.48, 4.21, 4.95], [1.48, 1.42, 5.88], [1.47, 8.0, 6.86], [1.47, 5.22, 7.77], [1.47, 2.37, 8.73], [1.5, 8.97, 9.71], [1.52, 6.14, 10.78], [1.47, 3.36, 11.39], [1.54, 0.77, 12.62], [1.52, 3.3, 14.01], [1.52, 5.97, 14.72], [1.52, 9.07, 15.99], [1.5, 2.36, 16.7], [1.51, 5.2, 17.66], [1.51, 7.99, 18.6], [1.5, 1.42, 19.56], [1.5, 4.2, 20.48], [1.5, 7.06, 21.46], [1.49, 0.44, 22.37], [4.46, 0.45, 3.06], [4.46, 7.06, 3.97], [4.46, 4.21, 4.95], [4.45, 1.42, 5.87], [4.45, 8.01, 6.85], [4.45, 5.22, 7.76], [4.45, 2.36, 8.72], [4.42, 8.97, 9.69], [4.43, 6.2, 10.81], [4.46, 3.36, 11.41], [4.43, 0.5, 12.71], [4.49, 3.32, 14.02], [4.44, 6.21, 14.62], [4.45, 8.93, 15.7], [4.49, 2.33, 16.68], [4.49, 5.22, 17.65], [4.49, 7.98, 18.57], [4.5, 1.42, 19.56], [4.48, 4.2, 20.48], [4.47, 7.06, 21.45], [4.47, 0.44, 22.37], [7.44, 0.45, 3.06], [7.44, 7.06, 3.97], [7.44, 4.21, 4.95], [7.44, 1.42, 5.88], [7.44, 8.0, 6.85], [7.43, 5.22, 7.76], [7.43, 2.37, 8.73], [7.41, 8.99, 9.65], [7.35, 6.12, 10.74], [7.42, 3.36, 11.41], [7.36, 0.67, 12.72], [7.45, 3.34, 14.02], [7.52, 6.2, 14.63], [7.54, 8.93, 15.68], [7.45, 2.33, 16.68], [7.46, 5.22, 17.65], [7.46, 7.98, 18.56], [7.44, 1.42, 19.56], [7.46, 4.2, 20.48], [7.46, 7.06, 21.45], [7.45, 0.44, 22.37], [-0.0, 7.96, 2.08], [-0.0, 5.11, 3.06], [-0.01, 2.35, 4.03], [-0.01, 8.94, 4.97], [-0.01, 6.12, 5.87], [-0.01, 3.31, 6.86], [-0.01, 0.48, 7.78], [-0.02, 7.09, 8.77], [-0.02, 4.34, 9.66], [-0.03, 1.44, 10.62], [0.0, 5.04, 12.71], [0.02, 1.41, 14.77], [0.0, 4.28, 15.78], [0.04, 7.07, 16.66], [-0.01, 0.49, 17.69], [0.01, 3.3, 18.57], [0.01, 6.11, 19.55], [0.01, 8.93, 20.47], [0.01, 2.35, 21.41], [0.0, 5.1, 22.37], [0.0, 7.96, 23.35], [2.97, 7.96, 2.08], [2.97, 5.11, 3.06], [2.97, 2.35, 4.02], [2.97, 8.94, 4.96], [2.96, 6.12, 5.88], [2.96, 3.31, 6.85], [2.96, 0.48, 7.77], [2.96, 7.07, 8.74], [2.97, 4.31, 9.64], [2.96, 1.47, 10.62], [2.92, 8.09, 11.56], [2.98, 5.03, 12.72], [1.38, 8.14, 13.93], [2.99, 1.39, 14.79], [3.01, 4.28, 15.78], [3.0, 7.07, 16.66], [3.03, 0.48, 17.7], [3.0, 3.3, 18.58], [2.99, 6.11, 19.56], [2.99, 8.93, 20.47], [2.99, 2.35, 21.41], [2.98, 5.1, 22.37], [2.98, 7.96, 23.35], [5.95, 7.96, 2.08], [5.95, 5.11, 3.06], [5.95, 2.35, 4.02], [5.95, 8.94, 4.96], [5.95, 6.12, 5.87], [5.94, 3.31, 6.84], [5.93, 0.48, 7.76], [5.94, 7.07, 8.7], [5.93, 4.3, 9.64], [5.94, 1.46, 10.62], [5.94, 8.1, 11.42], [5.96, 5.11, 12.74], [5.99, 8.06, 13.99], [5.97, 1.41, 14.78], [5.97, 4.29, 15.77], [5.98, 7.06, 16.69], [5.98, 0.46, 17.65], [5.97, 3.3, 18.57], [5.97, 6.11, 19.55], [5.97, 8.93, 20.46], [5.96, 2.35, 21.41], [5.96, 5.11, 22.36], [5.96, 7.96, 23.35], [-0.13, 8.03, 11.74]]}, "run_times": ["search for forms and paths on the learned potential PET-MAD (155 atoms): 3,580 s on 16 vCPUs (AMD EPYC 9755).", "r²SCAN relaxations of forms, paths and saddles in the DFT code, 13 runs (155 atoms): 11 to 115 s each on one H100.", "force constants on the learned potential PET-MAD, from which DFT's optimiser starts, 12 runs (155 atoms): 38 to 184 s each on 8 vCPUs (AMD EPYC 9755).", "search for forms and paths on the learned potential PET-MAD, 10 runs (127 to 155 atoms): 1 to 407 s each on 8 vCPUs (AMD EPYC 9755).", "r²SCAN single point, with a search for lower electronic states, in the DFT code, 14 runs (127 to 155 atoms): 30 to 50 s each on one H100.", "PBEsol stresses of the perfect crystal, for its lattice, in the DFT code (2 atoms): 10 s on 16 vCPUs (AMD EPYC).", "PBEsol single point, with a search for lower electronic states, in the DFT code, 6 runs (127 to 155 atoms): 18 to 23 s each on one H100.", "RPBE stresses of the perfect crystal, for its lattice, in the DFT code (2 atoms): 8 s on 16 vCPUs (AMD EPYC).", "RPBE single point, with a search for lower electronic states, in the DFT code, 6 runs (127 to 155 atoms): 18 to 28 s each on one H100.", "r²SCAN single point, with a search for lower electronic states, in the DFT code (156 atoms): 38 s on one H200.", "PBEsol single point, with a search for lower electronic states, in the DFT code (156 atoms): 18 s on one H200.", "RPBE single point, with a search for lower electronic states, in the DFT code (156 atoms): 21 s on one H200.", "r²SCAN relaxations of forms, paths and saddles in the DFT code, 5 runs (127 atoms): 300 to 675 s each on 8 vCPUs (AMD EPYC 9755).", "r²SCAN single point, with a search for lower electronic states, in the DFT code (128 atoms): 207 s on 16 vCPUs (AMD EPYC).", "PBEsol single point, with a search for lower electronic states, in the DFT code (128 atoms): 87 s on 16 vCPUs (AMD EPYC).", "RPBE single point, with a search for lower electronic states, in the DFT code (128 atoms): 80 s on 16 vCPUs (AMD EPYC)."]}